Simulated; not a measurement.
{"series": "Guests making the same hops into vacancies of amorphous Ru₅₀Ti₅₀: hop 3, between sites of Ru", "what_changes": "the guest", "about": "These values are gathered from the members' own records, and the series may have further members that aren't given here. A pair of members is compared in the methods that have both. The methods disagree on it if two put it in opposite orders, each by more than any stated margin, and it's otherwise too close to tell if one is within that margin. Signs are counted likewise. A percentage is null where the mean size is within the margin. Agreement between methods doesn't show that they're right.", "quantities": [{"quantity": "the energy of putting the guest on that site, against both elements, in eV", "methods_and_checks": ["Plane-wave PAW DFT, on paths that a learned potential proposed, in cells of 100 to 120 atoms that learned potentials quenched. The other methods are single points on them, and PBEsol's and RPBE's are scaled to their own volumes. This missed its check. In 14 cases in glasses of metals alone, changes between guests in the main method's mean activation over the host's own atom were set against those in measured activation energies of diffusion (Hahn et al., 1987; Dörner and Mehrer, 1991; Sharma et al., 1994; Faupel et al., 2003). They were off by a mean of 0.28 eV, or 99% of their measured size, and 3 of the 6 over 0.3 eV had the right sign. No barrier, binding, substitution energy or vacancy's energy was checked by itself. Sites differ, and one guest's barriers in one host scatter by a median 60% of their mean."], "members": [{"member": "Li", "r²SCAN": 0.48, "PBEsol": 0.46, "RPBE": 0.41}, {"member": "Be", "PBEsol": -0.38, "RPBE": -0.34}, {"member": "B", "r²SCAN": 0.81, "PBEsol": 0.71, "RPBE": 0.81}, {"member": "Na", "r²SCAN": 2.33, "PBEsol": 2.41, "RPBE": 2.35}, {"member": "Mg", "r²SCAN": 0.25}, {"member": "Al", "r²SCAN": -1.29, "PBEsol": -1.26, "RPBE": -1.22}, {"member": "Si", "r²SCAN": -1.54, "PBEsol": -1.73, "RPBE": -1.45}, {"member": "P", "r²SCAN": -1.47, "PBEsol": -1.66, "RPBE": -1.28}, {"member": "K", "r²SCAN": 4.77, "PBEsol": 4.6, "RPBE": 4.8}, {"member": "Ti", "RPBE": -0.66}, {"member": "V", "r²SCAN": -0.07}, {"member": "Cr"}, {"member": "Mn"}, {"member": "Fe"}, {"member": "Co"}, {"member": "Ni"}, {"member": "Cu", "r²SCAN": 0.13, "RPBE": 0.1}, {"member": "Zn", "r²SCAN": -0.38, "PBEsol": -0.41, "RPBE": -0.3}, {"member": "Ga", "r²SCAN": -1.04, "PBEsol": -1.09, "RPBE": -0.91}, {"member": "Ge", "r²SCAN": -1.02, "PBEsol": -1.21, "RPBE": -0.94}, {"member": "Y", "r²SCAN": 1.02, "PBEsol": 0.86, "RPBE": 0.9}, {"member": "Zr", "PBEsol": -0.15}, {"member": "Nb", "r²SCAN": 0.04}, {"member": "Mo", "RPBE": 0.46}, {"member": "Rh", "r²SCAN": -0.53, "PBEsol": -0.53}, {"member": "Pd", "r²SCAN": -0.29, "PBEsol": -0.39, "RPBE": -0.3}, {"member": "Ag", "r²SCAN": 0.89, "PBEsol": 0.72, "RPBE": 0.85}, {"member": "In", "r²SCAN": 0.03, "PBEsol": 0.04}, {"member": "Sb", "r²SCAN": -0.39, "RPBE": -0.29}, {"member": "La", "r²SCAN": 1.86, "PBEsol": 1.53, "RPBE": 1.67}, {"member": "Hf", "r²SCAN": -0.37, "PBEsol": -0.37, "RPBE": -0.36}, {"member": "Ta", "r²SCAN": -0.16, "RPBE": -0.2}, {"member": "W", "r²SCAN": 0.62, "PBEsol": 0.45, "RPBE": 0.47}, {"member": "Re", "r²SCAN": 0.45, "PBEsol": 0.35, "RPBE": 0.38}, {"member": "Ir", "r²SCAN": -0.67, "PBEsol": -0.62, "RPBE": -0.61}, {"member": "Pt", "r²SCAN": -0.97, "PBEsol": -0.93, "RPBE": -0.89}, {"member": "Au", "PBEsol": -0.04, "RPBE": 0.07}, {"member": "Bi", "r²SCAN": 1.03, "PBEsol": 0.88, "RPBE": 1.08}]}, {"quantity": "the guest's binding to the vacancy, positive where they attract, in eV", "methods_and_checks": ["Plane-wave PAW DFT, on paths that a learned potential proposed, in cells of 100 to 120 atoms that learned potentials quenched. The other methods are single points on them, and PBEsol's and RPBE's are scaled to their own volumes. This missed its check. In 14 cases in glasses of metals alone, changes between guests in the main method's mean activation over the host's own atom were set against those in measured activation energies of diffusion (Hahn et al., 1987; Dörner and Mehrer, 1991; Sharma et al., 1994; Faupel et al., 2003). They were off by a mean of 0.28 eV, or 99% of their measured size, and 3 of the 6 over 0.3 eV had the right sign. No barrier, binding, substitution energy or vacancy's energy was checked by itself. Sites differ, and one guest's barriers in one host scatter by a median 60% of their mean."], "members": [{"member": "Li", "RPBE": -0.18}, {"member": "Be", "PBEsol": -0.2, "RPBE": -0.2}, {"member": "B", "note": "The guest's places with and without the vacancy are 1.5 Å apart, so the difference between two sites might count as binding."}, {"member": "Na", "note": "Its record lists a doubt.", "r²SCAN": 0.08, "PBEsol": 0.16, "RPBE": 0.15}, {"member": "Mg", "PBEsol": -0.18}, {"member": "Al", "r²SCAN": -0.22, "PBEsol": -0.22, "RPBE": -0.22}, {"member": "Si", "r²SCAN": -0.03}, {"member": "P", "r²SCAN": 0.3}, {"member": "K", "note": "The guest's places with and without the vacancy are 1.3 Å apart, so the difference between two sites might count as binding."}, {"member": "Ti", "r²SCAN": -0.15, "PBEsol": -0.15, "RPBE": -0.16}, {"member": "V", "r²SCAN": -0.08, "PBEsol": -0.15}, {"member": "Cr"}, {"member": "Mn"}, {"member": "Fe"}, {"member": "Co"}, {"member": "Ni"}, {"member": "Cu", "r²SCAN": -0.11, "PBEsol": -0.11, "RPBE": -0.11}, {"member": "Zn", "PBEsol": -0.16}, {"member": "Ga", "r²SCAN": -0.09, "PBEsol": -0.11, "RPBE": -0.11}, {"member": "Ge"}, {"member": "Y", "note": "Beside the vacancy the guest led to an arrangement that is lower for the host's own atom too, and that gain would count as binding."}, {"member": "Zr", "RPBE": -0.04}, {"member": "Nb", "r²SCAN": -0.09, "PBEsol": -0.1}, {"member": "Mo", "r²SCAN": -0.07, "PBEsol": -0.11}, {"member": "Rh", "r²SCAN": 0.03, "PBEsol": 0.04, "RPBE": 0.03}, {"member": "Pd", "PBEsol": 0.0, "RPBE": 0.0}, {"member": "Ag", "RPBE": -0.04}, {"member": "In", "r²SCAN": -0.04, "PBEsol": -0.04, "RPBE": -0.03}, {"member": "Sb", "PBEsol": 0.16, "RPBE": 0.16}, {"member": "La", "note": "Beside the vacancy the guest led to an arrangement that is lower for the host's own atom too, and that gain would count as binding."}, {"member": "Hf", "r²SCAN": -0.08, "PBEsol": -0.07, "RPBE": -0.09}, {"member": "Ta", "r²SCAN": -0.13, "PBEsol": -0.13}, {"member": "W", "r²SCAN": -0.11, "PBEsol": -0.13, "RPBE": -0.15}, {"member": "Re", "r²SCAN": -0.07, "PBEsol": -0.11, "RPBE": -0.1}, {"member": "Ir", "r²SCAN": 0.09, "PBEsol": 0.09, "RPBE": 0.09}, {"member": "Pt", "r²SCAN": 0.07, "PBEsol": 0.09, "RPBE": 0.08}, {"member": "Au", "r²SCAN": 0.04}, {"member": "Bi", "RPBE": 0.31}]}, {"quantity": "the hop's barrier, in eV", "methods_and_checks": ["Plane-wave PAW DFT, on paths that a learned potential proposed, in cells of 100 to 120 atoms that learned potentials quenched. The other methods are single points on them, and PBEsol's and RPBE's are scaled to their own volumes. This missed its check. In 14 cases in glasses of metals alone, changes between guests in the main method's mean activation over the host's own atom were set against those in measured activation energies of diffusion (Hahn et al., 1987; Dörner and Mehrer, 1991; Sharma et al., 1994; Faupel et al., 2003). They were off by a mean of 0.28 eV, or 99% of their measured size, and 3 of the 6 over 0.3 eV had the right sign. No barrier, binding, substitution energy or vacancy's energy was checked by itself. Sites differ, and one guest's barriers in one host scatter by a median 60% of their mean."], "members": [{"member": "Li", "r²SCAN": 0.3}, {"member": "Be", "r²SCAN": 0.55, "RPBE": 0.48}, {"member": "B", "note": "From both sites the guest relaxed to within 1 Å of one place, so it makes no hop between them."}, {"member": "Na", "note": "Its record lists a doubt.", "r²SCAN": 0.1, "PBEsol": 0.07, "RPBE": 0.07}, {"member": "Mg", "r²SCAN": 0.3}, {"member": "Al", "r²SCAN": 0.53, "PBEsol": 0.29, "RPBE": 0.37}, {"member": "Si", "r²SCAN": 0.74, "RPBE": 0.63}, {"member": "P", "r²SCAN": 0.42, "PBEsol": 0.39}, {"member": "K", "note": "From both sites the guest relaxed to within 1 Å of one place, so it makes no hop between them."}, {"member": "Ti", "r²SCAN": 0.59, "PBEsol": 0.45, "RPBE": 0.46}, {"member": "V", "r²SCAN": 0.66, "RPBE": 0.53}, {"member": "Cr"}, {"member": "Mn"}, {"member": "Fe"}, {"member": "Co"}, {"member": "Ni"}, {"member": "Cu", "r²SCAN": 0.4, "PBEsol": 0.32}, {"member": "Zn", "PBEsol": 0.32}, {"member": "Ga", "r²SCAN": 0.63, "PBEsol": 0.53, "RPBE": 0.48}, {"member": "Ge", "r²SCAN": 0.61, "RPBE": 0.48}, {"member": "Y", "note": "From both sites the guest relaxed to within 1 Å of one place, so it makes no hop between them."}, {"member": "Zr"}, {"member": "Nb", "PBEsol": 0.3, "RPBE": 0.35}, {"member": "Mo"}, {"member": "Ru", "PBEsol": 0.66, "RPBE": 0.65}, {"member": "Rh", "r²SCAN": 0.25}, {"member": "Pd", "PBEsol": 0.1, "RPBE": 0.15}, {"member": "Ag", "r²SCAN": 0.15, "RPBE": 0.1}, {"member": "In", "r²SCAN": 0.25, "PBEsol": 0.11, "RPBE": 0.15}, {"member": "Sb", "r²SCAN": 0.4, "PBEsol": 0.2}, {"member": "La", "note": "From both sites the guest relaxed to within 1 Å of one place, so it makes no hop between them."}, {"member": "Hf", "r²SCAN": 0.41, "PBEsol": 0.2}, {"member": "Ta", "r²SCAN": 0.66, "PBEsol": 0.47}, {"member": "W", "r²SCAN": 0.75, "RPBE": 0.63}, {"member": "Re", "r²SCAN": 0.39, "PBEsol": 0.35, "RPBE": 0.39}, {"member": "Ir", "r²SCAN": 0.31, "RPBE": 0.31}, {"member": "Pt"}, {"member": "Au", "PBEsol": 0.09, "RPBE": 0.15}, {"member": "Bi", "PBEsol": 0.0}]}, {"quantity": "the energy of forming the vacancy beside the guest and making the hop, over that for the host's own atom, in eV", "methods_and_checks": ["Plane-wave PAW DFT, on paths that a learned potential proposed, in cells of 100 to 120 atoms that learned potentials quenched. The other methods are single points on them, and PBEsol's and RPBE's are scaled to their own volumes. This missed its check. In 14 cases in glasses of metals alone, changes between guests in the main method's mean activation over the host's own atom were set against those in measured activation energies of diffusion (Hahn et al., 1987; Dörner and Mehrer, 1991; Sharma et al., 1994; Faupel et al., 2003). They were off by a mean of 0.28 eV, or 99% of their measured size, and 3 of the 6 over 0.3 eV had the right sign. No barrier, binding, substitution energy or vacancy's energy was checked by itself. Sites differ, and one guest's barriers in one host scatter by a median 60% of their mean."], "members": [{"member": "Li"}, {"member": "Be", "RPBE": 0.03}, {"member": "B", "note": "From both sites the guest relaxed to within 1 Å of one place, so it makes no hop between them."}, {"member": "Na", "note": "Its record lists a doubt.", "PBEsol": -0.76}, {"member": "Mg", "PBEsol": -0.34, "RPBE": -0.29}, {"member": "Al", "PBEsol": -0.15, "RPBE": -0.07}, {"member": "Si", "PBEsol": 0.11, "RPBE": 0.03}, {"member": "P", "RPBE": -0.56}, {"member": "K", "note": "From both sites the guest relaxed to within 1 Å of one place, so it makes no hop between them."}, {"member": "Ti", "PBEsol": -0.07, "RPBE": -0.03}, {"member": "V", "PBEsol": 0.04, "RPBE": 0.04}, {"member": "Cr"}, {"member": "Mn"}, {"member": "Fe"}, {"member": "Co"}, {"member": "Ni"}, {"member": "Cu"}, {"member": "Zn", "PBEsol": -0.18, "RPBE": -0.18}, {"member": "Ga", "RPBE": -0.07}, {"member": "Ge", "PBEsol": -0.15}, {"member": "Y", "note": "From both sites the guest relaxed to within 1 Å of one place, so it makes no hop between them."}, {"member": "Zr", "RPBE": -0.41}, {"member": "Nb", "RPBE": -0.18}, {"member": "Mo", "PBEsol": -0.11, "RPBE": -0.09}, {"member": "Rh", "PBEsol": -0.49}, {"member": "Pd", "PBEsol": -0.56}, {"member": "Ag", "PBEsol": -0.55}, {"member": "In", "RPBE": -0.47}, {"member": "Sb", "PBEsol": -0.62}, {"member": "La", "note": "From both sites the guest relaxed to within 1 Å of one place, so it makes no hop between them."}, {"member": "Hf", "PBEsol": -0.39}, {"member": "Ta", "RPBE": 0.03}, {"member": "W", "PBEsol": 0.08, "RPBE": 0.13}, {"member": "Re", "PBEsol": -0.2, "RPBE": -0.16}, {"member": "Ir", "PBEsol": -0.48}, {"member": "Pt"}, {"member": "Au", "PBEsol": -0.61, "RPBE": -0.55}, {"member": "Bi", "PBEsol": -0.99, "RPBE": -0.91}]}]}